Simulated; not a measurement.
{"formula": "BaMg4Sn8", "space_group": "I4/mmm", "property": "relaxed structure and formation energy", "method": {"name": "r²SCAN", "program": "dft", "known_error": "On alloys and other crystals with few anions or none in our tests, it missed measured formation enthalpies by 0.05 eV per atom and volumes by 1.5% on average. Its competing phases and elements may have used any of our builds. Put on one zero, their energies agreed within 0.13 meV per atom in nine of ten, but about one magnetic run in fifty ended in another state."}, "notes": ["A learned potential took the relaxation's first steps, and DFT finished it. No distortion of lower symmetry was looked for, except any that an order of spins or orbitals brings, so the crystal may be unstable against one.", "The values with spin–orbit coupling rest on a further run, with no atom moved. All the others leave it out.", "The hull is built from a list of measured and predicted phases of these elements, in the same method. Most of those were relaxed by a learned potential and then loosely by DFT, which in a few left the potential's cell as it was.", "The states at the Fermi level are averaged over about 0.1 eV.", "A label such as Sn1 counts that element's sites, in the structure's order.", "The formation energy is relative to bcc Ba, hcp Mg and grey Sn.", "Our list of phases has no other structure of this formula, so none was compared.", "r²SCAN puts grey tin, the reference for Sn, about 0.1 eV per atom too far below white tin, the metal (against the real difference in Mehl et al., arXiv:2010.07168). So a metal's formation energy can be about 0.1 eV too high for each Sn atom, as our fit to measured intermetallics also finds, with a wide scatter. That changes its energy above the hull only where elemental Sn is a competing phase."], "structure": {"cell": {"a": 10.505, "c": 6.295}, "sites": [["Ba", "2a", 0, 0, 0], ["Mg", "8f", 0.25, 0.25, 0.25], ["Sn", "8i", 0.348, 0, 0], ["Sn", "8j", 0.282, 0.5, 0]], "relaxed_in": "r²SCAN", "before_relaxation": {"source": "a calculated one from the Alexandria database", "space_group": "I4/mmm", "cell": {"a": 10.686, "c": 6.19}, "sites": [["Ba", "2a", 0, 0, 0], ["Mg", "8f", 0.25, 0.25, 0.25], ["Sn", "8i", 0.3513, 0, 0], ["Sn", "8j", 0.2859, 0.5, 0]]}}, "values": {"formation_energy_eV_per_atom": -0.116, "energy_above_hull_meV_per_atom": 170, "cohesive_energy_eV_per_atom": 2.81, "band_gap_eV": 0.0, "states_at_fermi_level_per_eV_per_atom": 0.49, "unenhanced_sommerfeld_coefficient_mJ_per_K2_per_mol_of_atoms": 1.14, "density_g_per_cm3": 5.66, "volume_Å3_per_atom": 26.72, "magnetic_order": "none", "formation_energy_with_spin_orbit_eV_per_atom": -0.114, "band_gap_with_spin_orbit_eV": 0.0, "states_at_fermi_level_with_spin_orbit_per_eV_per_atom": 0.49, "dimensions_of_bonding": 3, "is_polar": false, "nearest_neighbours_Å": {"Mg–Sn": 3.08, "Sn–Sn": 3.19, "Ba–Sn": 3.66}, "neighbours": {"Ba": "12 Sn (4 at 3.66 and 8 at 3.89 Å) and 8 Mg at 4.03 Å", "Mg": "8 Sn (4 at 3.08 and 4 at 3.23 Å), 2 Mg at 3.15 Å and 2 Ba at 4.03 Å", "Sn1": "5 Sn (1 at 3.19, 2 at 3.37 and 2 at 3.43 Å), 4 Mg at 3.23 Å and 1 Ba at 3.66 Å", "Sn2": "4 Mg at 3.08 Å, 6 Sn (2 at 3.24, 2 at 3.37 and 2 at 3.43 Å) and 2 Ba at 3.89 Å [distorted icosahedron]"}, "lowest_mixture_of_other_formulas": [{"formula": "BaMg4Sn3", "space_group": "P4/mmm", "share_of_atoms": 0.615, "formation_energy_eV_per_atom": -0.464, "structure_is_by_analogy": true}, {"formula": "Sn", "share_of_atoms": 0.385}], "energy_above_that_mixture_meV_per_atom": 170}, "notes_on_the_results": {"notes": ["No moments survive from a start with parallel spins."]}, "run_times": {"relaxation_and_ground_state": ["The learned potential PET-MAD, first guess at the structure, which DFT may not use (13 atoms): 11 s on 4 vCPUs (Intel Xeon).", "r²SCAN single point, 4 runs (13 atoms): from 15 s (96 k-points, light settings) to 38 s (256 k-points) on 4 vCPUs, summing to 1.8 min.", "r²SCAN relaxation (13 atoms, 108 k-points, 7 steps): 12 s on 16 vCPUs (AMD EPYC).", "r²SCAN single point with band energies (13 atoms, 160 k-points, bands at 84 k-points): 14 s on 16 vCPUs (AMD EPYC).", "r²SCAN single point with density of states (13 atoms, 81 k-points, 648-point k-mesh for the density of states): 11 s on 16 vCPUs (AMD EPYC).", "r²SCAN+SOC single point with density of states (13 atoms, 81 k-points, 648-point k-mesh for the density of states): 31 s on 16 vCPUs (AMD EPYC).", "Together these used 26 vCPU-minutes."]}}